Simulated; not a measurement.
{"material": "P6/mmm LaZn₅(0001) on Fm-3m Ir₂P(100)", "family": "joints between two conductors", "design": {"substrate": "Ir2P", "film": "LaZn5", "fit": 1}, "method": "One abrupt interface between two stoichiometric slabs in vacuum, at 0 K, with the film strained to the substrate. Indices are on the axes of each space group's standard setting. Each crystal was relaxed beforehand in r²SCAN+rVV10 in VASP. The learned potential PET-MAD ranked its faces and endings, and with D3 chose the arrangement, and but for magnetic metals and some other magnets set the film's thinning and inner displacements and each slab's far face, which DFT holds as they are. r²SCAN+rVV10 in our DFT code (PAW, 480 eV, dipole correction) relaxed up to 6 Å on each side of the interface, and the same atoms of each slab alone, for up to three pairs of endings. The values are those of the pair with the highest work of separation less the cost of its two cuts, which is the potential's less what the bare slabs gain in DFT.", "check_against_measurements": {"summary": "The works were compared with published values for 30 pairs. The 6 pairs of solid elements, whose values rest on estimated surface energies, were 0.27 J/m² off (root mean square), but the 24 of a metal on a carbide, nitride or boride, mostly measured as liquid drops and then raised by 28% (the median by which the solid metals' calculated surface energies exceed their liquids' measured surface tensions), were 1.3 J/m² too high on average, and their differences hardly beat predicting none (1.15 against 1.26 J/m²). The work functions of 41 faces, nearly all of elements, were 0.31 eV off, and 0.11 eV too low on average. Works between other compounds, and the distance, are unchecked. About a fifth of the library was added after this comparison: most of its magnets, ordered alloys and semimetals, every crystal of over 24 atoms, and those with Pr, Nd or a noble gas.", "properties": {"work of separation": {"bar": "missed, with an error in a change of 1.18 J/m², against a bar of 0.45 and 1.44 for predicting no change", "least_change_taken_as_resolved": "1.45 J/m²"}, "contact potential": {"bar": "missed, with an error in a change of 0.41 eV, against a bar of 0.30 and 0.82 for predicting no change", "least_change_taken_as_resolved": "0.45 eV"}}}, "warnings": ["Nothing tests how far the two crystals would react in time, or whether this interface could be grown. Other faces, endings or oxygen contents can give very different values."], "substrate": {"formula": "Ir2P", "space_group": "Fm-3m", "lattice_lengths_A": [5.531, 5.531, 5.531], "face": "(100)", "cells_in_the_ending": 1, "outer_planes_before_relaxing": "Ir₂, P at 1.4 Å, Ir₂ at 2.8 Å", "on_the_relaxed_bare_face": "each element's outermost atom lies at a depth of 0.0 Å for Ir and 1.1 Å for P", "bare_work_function_eV": 5.29}, "film": {"formula": "LaZn5", "space_group": "P6/mmm", "lattice_lengths_A": [5.41, 5.41, 4.183], "face": "(0001)", "cells_in_the_ending": 1, "outer_planes_before_relaxing": "Zn₃, LaZn₂ at 2.1 Å", "on_the_relaxed_bare_face": "each element's outermost atom lies at a depth of 0.0 Å for Zn and 2.0 Å for La", "note": "The lattice lengths are the unstrained crystal's, and the bare levels the strained film's.", "bare_work_function_eV": 4.68}, "fit": "3 cells of LaZn₅(0001) on 5 of Ir₂P(100), with [11-20] along [001], in 76.5 Å² and 129 atoms; the film is strained by +2.2% and −1.6% in the plane and −0.2% along its normal", "values": {"work_of_separation_J_per_m2": 4.2, "shortest_distance_across_A": 2.46, "contact_potential_eV": -0.61}, "standard_errors": {"work_of_separation_J_per_m2": 0.09, "contact_potential_eV": 0.45}, "definitions": {"work_of_separation_J_per_m2": "The energy to part the interface into two relaxed slabs, with the film still strained.", "shortest_distance_across_A": "The shortest distance between an atom of the substrate and one of the film.", "contact_potential_eV": "The film's work function less the substrate's, on the bare faces that join.", "standard_errors": "Rough allowances for tied endings, a field in a slab, charge in r²SCAN's bands or a semimetal's gap on the k-mesh. They aren't statistical, and leave out the method's own error."}, "search": ["the learned potential PET-MAD, with D3's dispersion, relaxed 32 placings of 4 pairs of endings, and has a work of separation of 4.30 J/m² for this one", "Ir₂P ends, before relaxing and in one cell of its face, in Ir₂, P at 1.4 Å, Ir₂ at 2.8 Å", "LaZn₅ ends, before relaxing and in one cell of its face, in Zn₃, LaZn₂ at 2.1 Å"], "other_endings": ["in the same DFT with LaZn₅ ending in LaZn₂, Zn₃ at 2.1 Å, which ranks 0.18 J/m² behind: contact potential −1.52 eV and work of separation 4.02 J/m², with a bare work function of 3.77 eV for LaZn₅ and Zn–Ir nearest across (its joined cell's furthest atom, of Ir, moved 1.53 Å; less sure, for a rearranged joined cell and the start of a reaction or of mixing)", "another pair of endings ties with the first, in this ranking or in the potential's alone, so its values could have come first"], "bonding": "shortest distance across 2.46 Å (Zn–Ir, the film's atom first); contacts within 1.17 times their covalent radii and 0.7 Å of both atoms' shortest: Zn–Ir 41.8 per nm² at 2.46–2.95 Å", "structure": {"cell_A": [[3.911, 3.911, 0.0], [-11.733, 7.822, 0.0], [0.0, 0.0, 38.4]], "symbols": "P Ir Ir P Ir Ir P Ir Ir P Ir Ir P Ir Ir P Ir Ir P Ir Ir P Ir Ir P Ir Ir P Ir Ir P Ir Ir P Ir Ir P Ir Ir P Ir Ir P Ir Ir P Ir Ir P Ir Ir P Ir Ir P Ir Ir P Ir Ir P Ir Ir P Ir Ir P Ir Ir P Ir Ir P Ir Ir La Zn Zn Zn Zn Zn La Zn Zn Zn Zn Zn La Zn Zn Zn Zn Zn La Zn Zn Zn Zn Zn La Zn Zn Zn Zn Zn La Zn Zn Zn Zn Zn La Zn Zn Zn Zn Zn La Zn Zn Zn Zn Zn La Zn Zn Zn Zn Zn", "substrate_atoms": 75, "positions_from_the_learned_potential_A": [[-5.87, 9.78, 6.94], [-7.82, 5.86, 8.19], [-9.78, 7.82, 8.19], [-11.73, 7.82, 9.57], [-9.78, 7.82, 10.95], [-7.82, 9.78, 10.95], [-5.87, 9.78, 12.32], [-7.82, 9.78, 13.71], [-9.78, 7.82, 13.71], [-0.01, 0.02, 15.09], [-9.78, 7.8, 16.41], [-7.84, 5.86, 16.43], [-5.9, 9.76, 17.87], [-7.84, 9.77, 19.22], [-9.87, 7.84, 19.11], [-1.96, 5.86, 6.94], [0.0, 5.86, 8.19], [-1.95, 7.82, 8.19], [-3.91, 7.82, 9.57], [-5.86, 3.91, 10.95], [-3.91, 5.87, 10.95], [-1.96, 5.87, 12.32], [-3.91, 5.87, 13.71], [-1.96, 7.82, 13.71], [-3.91, 7.82, 15.09], [-5.87, 3.92, 16.48], [0.0, 5.86, 16.47], [-1.97, 5.89, 17.82], [-3.95, 5.91, 19.11], [-5.82, 3.94, 19.3], [-5.87, 5.86, 6.94], [-3.91, 5.86, 8.19], [-5.86, 7.82, 8.19], [-7.82, 7.82, 9.57], [-5.86, 7.82, 10.95], [-7.82, 5.87, 10.95], [-5.87, 5.87, 12.32], [-7.82, 5.87, 13.71], [-5.87, 7.82, 13.71], [-7.82, 7.82, 15.07], [-5.88, 7.81, 16.47], [-3.92, 5.87, 16.42], [-5.93, 5.88, 17.89], [-7.88, 5.82, 19.15], [-5.94, 7.83, 19.27], [-9.78, 9.78, 6.94], [-7.82, 9.78, 8.19], [1.96, 3.91, 8.19], [0.0, 3.91, 9.57], [1.96, 3.91, 10.95], [0.0, 1.96, 10.95], [1.96, 1.96, 12.32], [-0.0, 1.96, 13.71], [1.96, 3.91, 13.71], [-0.01, 3.91, 15.1], [1.95, 3.92, 16.44], [-7.82, 9.77, 16.44], [-9.73, 9.73, 17.81], [-0.28, 1.77, 19.63], [1.64, 3.71, 19.14], [-1.96, 1.95, 6.94], [0.0, 1.95, 8.19], [-1.95, 3.91, 8.19], [-3.91, 3.91, 9.57], [-1.95, 3.91, 10.95], [0.0, 5.87, 10.95], [-1.96, 1.96, 12.32], [-0.0, 5.87, 13.71], [-1.96, 3.91, 13.71], [-3.91, 3.91, 15.09], [-1.96, 3.89, 16.43], [-0.01, 1.95, 16.58], [-1.98, 1.88, 17.97], [-0.07, 5.95, 19.23], [-2.01, 3.95, 19.11], [0.19, 2.27, 31.43], [-9.34, 7.88, 31.46], [-8.53, 10.99, 31.45], [-10.89, 7.48, 29.37], [-8.29, 6.82, 29.36], [-8.94, 9.43, 29.37], [0.19, 2.26, 27.27], [-9.35, 7.89, 27.28], [-8.52, 10.97, 27.28], [-10.86, 7.4, 25.17], [-8.27, 6.81, 25.16], [-8.9, 9.38, 25.26], [0.07, 2.13, 23.36], [-9.23, 7.99, 23.08], [-8.6, 10.76, 23.23], [-11.11, 7.45, 21.19], [-8.0, 7.64, 20.83], [-9.64, 9.66, 21.03], [-6.33, 8.78, 31.43], [-4.12, 6.58, 31.46], [-7.22, 5.78, 31.45], [-5.67, 6.17, 29.37], [-3.07, 5.52, 29.36], [-3.72, 8.13, 29.37], [-6.33, 8.78, 27.27], [-4.14, 6.59, 27.28], [-7.22, 5.76, 27.28], [-5.65, 6.24, 25.16], [-3.09, 5.55, 25.19], [-3.69, 8.17, 25.14], [-6.18, 8.84, 22.91], [-4.03, 6.6, 23.05], [-7.2, 5.88, 23.05], [-5.77, 5.95, 21.01], [-2.32, 5.7, 20.99], [-3.89, 7.9, 20.91], [-5.02, 3.57, 31.43], [1.09, 5.28, 31.46], [-2.01, 4.47, 31.45], [-0.46, 4.87, 29.37], [2.14, 4.21, 29.36], [-2.42, 2.92, 29.37], [-5.02, 3.57, 27.27], [1.08, 5.29, 27.28], [-2.0, 4.45, 27.28], [-0.51, 4.91, 25.27], [2.11, 4.17, 25.23], [-2.49, 2.94, 25.2], [-4.99, 3.68, 23.03], [0.86, 5.21, 23.24], [-1.9, 4.53, 23.16], [-0.22, 4.09, 20.95], [2.26, 4.38, 21.43], [-2.47, 2.79, 21.26]], "relaxed_positions_A": [[-5.87, 9.78, 6.94], [-7.82, 5.86, 8.19], [-9.78, 7.82, 8.19], [-11.73, 7.82, 9.57], [-9.78, 7.82, 10.95], [-7.82, 9.78, 10.95], [-5.87, 9.78, 12.32], [-7.82, 9.78, 13.71], [-9.78, 7.82, 13.71], [-0.01, 0.02, 15.1], [-9.8, 7.79, 16.41], [-7.84, 5.85, 16.43], [-5.9, 9.74, 17.85], [-7.82, 9.74, 19.25], [-9.87, 7.81, 19.1], [-1.96, 5.86, 6.94], [0.0, 5.86, 8.19], [-1.95, 7.82, 8.19], [-3.91, 7.82, 9.57], [-5.86, 3.91, 10.95], [-3.91, 5.87, 10.95], [-1.96, 5.87, 12.32], [-3.91, 5.87, 13.71], [-1.96, 7.82, 13.71], [-3.91, 7.82, 15.08], [-5.85, 3.94, 16.51], [0.03, 5.88, 16.49], [-1.98, 5.9, 17.81], [-3.95, 5.92, 19.09], [-5.75, 3.96, 19.4], [-5.87, 5.86, 6.94], [-3.91, 5.86, 8.19], [-5.86, 7.82, 8.19], [-7.82, 7.82, 9.57], [-5.86, 7.82, 10.95], [-7.82, 5.87, 10.95], [-5.87, 5.87, 12.32], [-7.82, 5.87, 13.71], [-5.87, 7.82, 13.71], [-7.82, 7.81, 15.08], [-5.88, 7.8, 16.48], [-3.9, 5.89, 16.42], [-5.94, 5.9, 17.88], [-7.87, 5.79, 19.13], [-5.94, 7.83, 19.33], [-9.78, 9.78, 6.94], [-7.82, 9.78, 8.19], [1.96, 3.91, 8.19], [0.0, 3.91, 9.57], [1.96, 3.91, 10.95], [0.0, 1.96, 10.95], [1.96, 1.96, 12.32], [0.0, 1.96, 13.71], [1.96, 3.91, 13.71], [0.0, 3.91, 15.11], [1.96, 3.92, 16.45], [-7.83, 9.76, 16.45], [-9.71, 9.71, 17.82], [-0.25, 1.79, 19.73], [1.61, 3.7, 19.14], [-1.96, 1.95, 6.94], [0.0, 1.95, 8.19], [-1.95, 3.91, 8.19], [-3.91, 3.91, 9.57], [-1.95, 3.91, 10.95], [0.0, 5.87, 10.95], [-1.96, 1.96, 12.32], [0.0, 5.87, 13.71], [-1.96, 3.91, 13.71], [-3.9, 3.91, 15.1], [-1.94, 3.91, 16.42], [0.0, 1.96, 16.63], [-1.97, 1.86, 17.98], [-0.06, 6.04, 19.25], [-1.93, 3.95, 19.09], [0.18, 2.25, 31.54], [-9.35, 7.87, 31.57], [-8.54, 10.98, 31.56], [-10.9, 7.46, 29.48], [-8.3, 6.81, 29.47], [-8.95, 9.42, 29.49], [0.18, 2.25, 27.38], [-9.36, 7.88, 27.39], [-8.53, 10.96, 27.39], [-10.88, 7.41, 25.27], [-8.28, 6.81, 25.26], [-8.93, 9.38, 25.33], [0.07, 2.14, 23.36], [-9.24, 7.98, 23.15], [-8.61, 10.8, 23.3], [-11.13, 7.46, 21.2], [-8.04, 7.57, 20.86], [-9.6, 9.63, 21.06], [-6.34, 8.77, 31.54], [-4.13, 6.57, 31.57], [-7.24, 5.77, 31.56], [-5.69, 6.16, 29.48], [-3.08, 5.51, 29.47], [-3.73, 8.12, 29.49], [-6.34, 8.77, 27.38], [-4.15, 6.58, 27.39], [-7.23, 5.74, 27.39], [-5.66, 6.2, 25.26], [-3.1, 5.54, 25.28], [-3.72, 8.15, 25.22], [-6.2, 8.86, 22.96], [-4.07, 6.57, 23.12], [-7.19, 5.88, 23.13], [-5.79, 5.97, 21.07], [-2.4, 5.66, 21.02], [-3.86, 7.89, 20.94], [-5.03, 3.56, 31.54], [1.08, 5.26, 31.57], [-2.02, 4.46, 31.56], [-0.47, 4.86, 29.48], [2.13, 4.2, 29.47], [-2.43, 2.9, 29.49], [-5.04, 3.55, 27.38], [1.07, 5.27, 27.39], [-2.01, 4.44, 27.39], [-0.51, 4.88, 25.34], [2.12, 4.18, 25.33], [-2.47, 2.92, 25.3], [-5.01, 3.63, 23.09], [0.9, 5.2, 23.3], [-1.93, 4.51, 23.22], [-0.23, 4.19, 20.99], [2.24, 4.35, 21.43], [-2.45, 2.79, 21.26]], "largest_force_eV_per_A": 0.053}, "run_times": ["structure search with the learned potential PET-MAD and D3 (129 atoms): 330 s on 16 vCPUs (AMD EPYC).", "r²SCAN+rVV10 relaxation of a slab in our DFT code, 5 runs (54 to 129 atoms): 48 to 455 s each on 16 vCPUs (AMD EPYC).", "r²SCAN+rVV10 single point of a slab in our DFT code, 5 runs (54 to 129 atoms): 16 to 201 s each on 16 vCPUs (AMD EPYC, Intel Xeon)."]}